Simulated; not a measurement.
{"formula": "Zr2TiNi2Pd2As4", "space_group": "Pm", "property": "relaxed structure and formation energy", "method": {"name": "r²SCAN", "program": "dft", "known_error": "On compounds other than oxides and halides in our tests, it missed measured formation enthalpies by 0.06 eV per atom and volumes by 1.6% on average. Its competing phases and elements may have used any of our builds. Put on one zero, their energies agreed within 0.13 meV per atom in nine of ten, but about one magnetic run in fifty ended in another state."}, "notes": ["A learned potential took the relaxation's first steps, and DFT finished it. No distortion of lower symmetry was looked for, except any that an order of spins or orbitals brings, so the crystal may be unstable against one.", "The hull is built from a list of measured and predicted phases of these elements, in the same method. Most of those were relaxed by a learned potential and then loosely by DFT, which in a few left the potential's cell as it was.", "In our tests the cohesive energies of 22 transition metals missed by 0.4 eV per atom on average, and a compound carries its elements' errors in proportion.", "The states at the Fermi level are averaged over about 0.1 eV.", "A label such as Zr1 counts that element's sites, in the structure's order.", "The formation energy is relative to ω-Zr (lower in r²SCAN than its usual form), ω-Ti (lower in r²SCAN than its usual form), ferromagnetic fcc Ni, fcc Pd (ferromagnetic in r²SCAN, unlike the real metal; the moments lower that metal by about 10 meV per Pd atom) and black As (not its usual form).", "Our list of phases has no other structure of this formula, so none was compared."], "structure": {"cell": {"a": 6.4, "b": 3.799, "c": 7.487, "beta": 91.45}, "sites": [["Zr", "1a", 0, 0, 0], ["Zr", "1b", 0.0709, 0.5, 0.3714], ["Ti", "1a", 0.5012, 0, 0.8686], ["Ni", "1a", 0.3943, 0, 0.2426], ["Ni", "1b", 0.6772, 0.5, 0.127], ["Pd", "1a", 0.8971, 0, 0.6198], ["Pd", "1b", 0.1862, 0.5, 0.7459], ["As", "1a", 0.3305, 0, 0.5537], ["As", "1a", 0.7625, 0, 0.3013], ["As", "1b", 0.3089, 0.5, 0.0691], ["As", "1b", 0.7603, 0.5, 0.815]], "relaxed_in": "r²SCAN", "before_relaxation": {"source": "a calculated one from the Open Quantum Materials Database", "space_group": "Pm", "cell": {"a": 6.403, "b": 3.827, "c": 7.543, "beta": 91.2}, "sites": [["Zr", "1a", 0, 0, 0], ["Zr", "1b", 0.0712, 0.5, 0.3702], ["Ti", "1a", 0.5021, 0, 0.87], ["Ni", "1a", 0.3933, 0, 0.2424], ["Ni", "1b", 0.6798, 0.5, 0.1266], ["Pd", "1a", 0.8943, 0, 0.6197], ["Pd", "1b", 0.1877, 0.5, 0.7437], ["As", "1a", 0.3351, 0, 0.5541], ["As", "1a", 0.7623, 0, 0.3024], ["As", "1b", 0.3092, 0.5, 0.0671], ["As", "1b", 0.7602, 0.5, 0.8129]]}}, "values": {"formation_energy_eV_per_atom": -0.845, "energy_above_hull_meV_per_atom": 25, "cohesive_energy_eV_per_atom": 4.94, "band_gap_eV": 0.0, "states_at_fermi_level_per_eV_per_atom": 0.14, "unenhanced_sommerfeld_coefficient_mJ_per_K2_per_mol_of_atoms": 0.32, "density_g_per_cm3": 7.85, "volume_Å3_per_atom": 16.54, "magnetic_order": "none", "dimensions_of_bonding": 3, "is_polar": true, "nearest_neighbours_Å": {"Ni–As": 2.36, "Pd–As": 2.51, "Ti–As": 2.56, "Zr–As": 2.75}, "neighbours": {"Zr1": "5 As (1 at 2.75, 2 at 2.78 and 2 at 2.79 Å), 3 Pd (1 at 2.91 and 2 at 2.96 Å), 3 Ni (2 at 2.98 and 1 at 3.07 Å), 2 Ti at 3.32 and 3.38 Å and 2 Zr at 3.39 Å", "Zr2": "5 As (1 at 2.76, 2 at 2.78 and 2 at 2.85 Å), 3 Pd (1 at 2.88 and 2 at 2.90 Å), 3 Ni (2 at 2.99 and 1 at 3.08 Å) and 2 Zr at 3.39 Å", "Ti": "5 As (2 at 2.56, 1 at 2.57 and 2 at 2.73 Å), 3 Ni (1 at 2.90 and 2 at 2.92 Å), 3 Pd (2 at 2.90 and 1 at 3.18 Å) and 2 Zr at 3.32 and 3.38 Å [1 more As at 3.61 Å]", "Ni1": "4 As (2 at 2.36, 1 at 2.37 and 1 at 2.39 Å), 2 Ni at 2.78 Å, 1 Ti at 2.90 Å and 3 Zr (2 at 2.99 and 1 at 3.07 Å)", "Ni2": "4 As (2 at 2.36, 1 at 2.39 and 1 at 2.41 Å), 2 Ni at 2.78 Å, 2 Ti at 2.92 Å and 3 Zr (2 at 2.98 and 1 at 3.08 Å)", "Pd1": "4 As (1 at 2.51, 2 at 2.56 and 1 at 2.83 Å), 2 Pd at 2.80 Å, 3 Zr (2 at 2.90 and 1 at 2.91 Å) and 1 Ti at 3.18 Å", "Pd2": "4 As (1 at 2.53, 2 at 2.57 and 1 at 2.79 Å), 2 Pd at 2.80 Å, 3 Zr (1 at 2.88 and 2 at 2.96 Å) and 2 Ti at 2.90 Å [PdAs₄ tetrahedron, uneven bonds, angles 95 to 118°]", "As1": "1 Ni at 2.37 Å, 3 Pd (2 at 2.57 and 1 at 2.83 Å), 1 Ti at 2.57 Å and 2 Zr at 2.85 Å", "As2": "3 Ni (2 at 2.36 and 1 at 2.39 Å), 1 Pd at 2.51 Å and 3 Zr (1 at 2.75 and 2 at 2.78 Å)", "As3": "3 Ni (2 at 2.36 and 1 at 2.39 Å), 1 Pd at 2.53 Å, 2 Ti at 2.73 Å and 3 Zr (1 at 2.76 and 2 at 2.78 Å)", "As4": "1 Ni at 2.41 Å, 2 Ti at 2.56 Å, 3 Pd (2 at 2.56 and 1 at 2.79 Å) and 2 Zr at 2.79 Å"}, "shortest_distances_of_other_pairs_Å": {"Ti–Ti": 3.8}, "lowest_mixture_of_other_formulas": [{"formula": "Zr3Pd4As4", "space_group": "Pm", "share_of_atoms": 0.485, "formation_energy_eV_per_atom": -0.934, "structure_is_from": "OQMD"}, {"formula": "Ti3Ni4As4", "space_group": "Pm", "share_of_atoms": 0.333, "formation_energy_eV_per_atom": -0.76, "structure_is_from": "OQMD"}, {"formula": "Zr2Ni3As3", "space_group": "Pnma", "share_of_atoms": 0.147, "formation_energy_eV_per_atom": -0.861, "structure_is_from": "OQMD"}, {"formula": "Zr2NiAs2", "space_group": "P6_3/mmc", "share_of_atoms": 0.028, "formation_energy_eV_per_atom": -1.142, "structure_is_from": "the Materials Project"}, {"formula": "ZrPd3", "space_group": "P6_3/mmc", "share_of_atoms": 0.007, "formation_energy_eV_per_atom": -0.847, "structure_is_from": "the Materials Project"}], "energy_above_that_mixture_meV_per_atom": 25}, "notes_on_the_results": {"notes": ["Through its 5 As, Zr1 shares edges with 4 Zr, 2 Ti, 3 Ni and 3 Pd, and corners with 4 Ti, 5 Ni and 3 Pd. Through its 5 As, Zr2 shares edges with 4 Zr, 3 Ni and 3 Pd, and corners with 4 Ti, 5 Ni and 3 Pd. Through its 5 As, Ti shares edges with 2 Zr, 2 Ti, 3 Ni and 3 Pd, and corners with 8 Zr, 3 Ni and 5 Pd. Through its 4 As, Ni1 shares edges with 3 Zr, 1 Ti and 2 Ni, and corners with 5 Zr, 3 Ti, 2 Ni (Ni–As–Ni 107°) and 6 Pd. Through its 4 As, Ni2 shares edges with 3 Zr, 2 Ti and 2 Ni, and corners with 5 Zr, 2 Ni (Ni–As–Ni 107°) and 6 Pd. Through its 4 As, Pd1 shares edges with 3 Zr, 1 Ti and 2 Pd, and corners with 3 Zr, 3 Ti, 6 Ni and 2 Pd (Pd–As–Pd 96°). Through its 4 As, Pd2 shares edges with 3 Zr, 2 Ti and 2 Pd, and corners with 3 Zr, 2 Ti, 6 Ni and 2 Pd (Pd–As–Pd 95°).", "No lower state came from starting with parallel or opposed spins.", "It has no gap, as the valence and conduction bands overlap, by at least 0.32 eV."]}, "run_times": {"relaxation_and_ground_state": ["The learned potential PET-OMat, first guess at the structure, which DFT may not use (11 atoms): 13 s on 4 vCPUs (AMD EPYC).", "r²SCAN single point, 4 runs (11 atoms): from 21 s (180 k-points, light settings) to 40 s (54 k-points, spin-polarised) on 4 vCPUs (AMD EPYC), summing to 1.8 min.", "r²SCAN single point, 8 runs: from 14 s (11 atoms, 192 k-points, spin-polarised, light settings) to 31 s (22 atoms, 96 k-points, spin-polarised, light settings) on 16 vCPUs (AMD EPYC), summing to 3.2 min.", "r²SCAN relaxation (11 atoms, 210 k-points, 6 steps): 24 s on 16 vCPUs (AMD EPYC).", "r²SCAN single point with band energies, 2 runs (11 atoms, 240 k-points): 28 s (bands at 334 k-points) and 66 s (bands at 1,147 k-points) on 16 vCPUs (AMD EPYC).", "r²SCAN single point with band energies (11 atoms, 240 k-points, bands at 20 k-points): 41 s on 4 vCPUs (AMD EPYC).", "Together these used 93 vCPU-minutes."]}}